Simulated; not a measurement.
{"formula": "MgGa2S4", "space_group": "P-42m", "property": "orbital make-up of the electronic states", "method": {"name": "r²SCAN, with Löwdin's projections of the states", "program": "our DFT code", "known_error": "In our tests on 61 crystals, our DFT code and VASP agreed within 0.05 eV on a centre and 1 point on a share nine times in ten, but another choice of orbitals often changes a share by 10 to 60% of itself, and typically moves a centre by 0.1 eV, or by 0.3 for an early metal's d and 0.7 for a metal's p."}, "notes": ["Our DFT code projects the states on free atoms' orbitals, made orthogonal by Löwdin's method, and our own script averages over energy, so counts and shares are approximate.", "A shell's centre is the mean energy of the middle 80% of its filled states, over all its element's atoms, and its marks are the means around their 10% and 90% points. Its count includes its share of the bonds, so a formally empty shell has one too.", "Energies are from the valence-band top, and states are counted down to −17 eV. A shell may have gaps between its marks, so its centre is a mean and needn't be a level. Weight in a distant band can pull a mark far out, and the centre too.", "The shares of the highest filled and the lowest empty state are means over any states that are degenerate with them. Those within 0.3 eV can differ, since a flatter band nearby can outweigh that state.", "The rest of the states lies in shells that aren't named, such as most elements' outer s, or in no orbital, as between the atoms. Most metals' empty p shells aren't projected on, so their neighbours' counts and shares take in part of that weight.", "The remaining notes are on the crystal's structure and ground state.", "The gap in r²SCAN is typically 20 to 30% too narrow, by our tests."], "values": {"filled_shells": {"Ga 4s": {"electrons_per_atom": 1.0, "centre_eV": -7.31, "lower_mark_eV": -13.0, "upper_mark_eV": -4.5}, "Ga 4p": {"electrons_per_atom": 1.7, "centre_eV": null, "lower_mark_eV": null, "upper_mark_eV": -1.8}, "S 3p": {"electrons_per_atom": 4.8, "centre_eV": -2.12, "lower_mark_eV": -4.9, "upper_mark_eV": -0.4}}, "shares_within_0.3_eV_of_the_valence_band_top_percent": {"S 3p": 96, "Ga 4p": 1, "the rest": 3}, "shares_within_0.3_eV_of_the_conduction_band_bottom_percent": {"Ga 4s": 40, "S 3p": 23, "Ga 4p": 2, "the rest": 35}, "shares_of_the_highest_filled_state_percent": {"S 3p": 96, "Ga 4s": 1, "the rest": 3}, "shares_of_the_lowest_empty_state_percent": {"Ga 4s": 42, "S 3p": 20, "the rest": 38}}, "structure": {"cell": {"a": 5.199, "c": 5.698}, "sites": [["Mg", "1a", 0, 0, 0], ["Ga", "2f", 0.5, 0, 0.5], ["S", "4n", 0.264, 0.264, 0.2596]], "relaxed_in": "r²SCAN", "starting_structure": "a calculated one from the Alexandria database"}, "ground_state": {"method": "r²SCAN", "program": "our DFT code", "energy_above_hull_meV_per_atom": 23, "magnetic_order": "none"}, "notes_on_the_results": {"notes": ["Part of Ga 4p lies far down, among the s bands, which pull its lower mark down to −12.4 eV, and can pull its centre too, which comes out at −5.83 eV, so neither is given as a value.", "The remaining notes are on the crystal's structure and ground state.", "The crystal lies 23 meV per atom above another structure of this formula, one from the Materials Project in space group C2/c."]}, "run_times": {"this_property": ["Our DFT code, r²SCAN single point with density of states (7 atoms, 5×5×5 k-mesh, 1,210-point k-mesh for the density of states): 26 s on 4 vCPUs (AMD EPYC)."]}}